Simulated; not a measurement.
{"formula": "CsCaDyCl6", "space_group": "P312", "property": "band gap", "method": {"name": "HSE06, without phonons or spin–orbit coupling", "program": "our DFT code"}, "notes": ["HSE06's band edges were sought on its k-mesh, at points where the ground state's bands lie at or near their edges, and where its own levels pointed to a narrower gap. So a place that symmetry doesn't fix is usually taken from those bands, and is only rough.", "Real 4f levels can lie within the gap, and absorb light below it.", "Coordinates of k are in the reciprocal axes of the conventional cell.", "The remaining notes are on the crystal's structure and ground state.", "Dy is calculated as trivalent, with its 4f electrons held in the core, so their moment and levels are left out. Its PAW file is pslibrary's, regenerated with an added f projector that was set by agreement with VASP."], "values": {"band_gap_eV": 7.0, "gap_type": "indirect", "valence_top_at": "L", "conduction_bottom_at": "H", "least_direct_gap_eV": 7.06, "least_direct_gap_at": "near k = (0.43, 0, 0)"}, "structure": {"cell": {"a": 7.05, "c": 7.339}, "sites": [["Cs", "1a", 0, 0, 0], ["Ca", "1d", "1/3", "2/3", 0.5], ["Dy", "1f", "2/3", "1/3", 0.5], ["Cl", "6l", 0.3859, 0.0093, 0.7087]], "relaxed_in": "r²SCAN+rVV10", "starting_structure": "a calculated one from the Alexandria database"}, "ground_state": {"method": "r²SCAN+rVV10", "program": "our DFT code", "energy_above_hull_meV_per_atom": 41, "band_gap_eV": 6.09, "magnetic_order_without_4f_moments": "none"}, "notes_on_the_results": {"notes": ["At their nearest, the two edges' k-points lie 0.30 Å⁻¹ apart."], "on_the_method": {"known_error": "In our tests on 19 halides to which it gave over 6 eV, HSE06 was 2 eV narrower than the measured gap on average."}}, "run_times": {"this_property": ["Our DFT code, HSE06 single point with band energies (9 atoms, 3×3×3 k-mesh, bands at 7 k-points): 91 s on 16 vCPUs (Intel Xeon)."]}}